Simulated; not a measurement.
{"formula": "Tl2O", "space_group": "R-3m", "property": "relaxed structure and ground state", "method": {"name": "SCAN", "program": "VASP 6.6.1", "in_general": "The crystal is relaxed with density functional theory in VASP, a plane-wave PAW code, using SCAN, a meta-GGA functional, with spin. DFT starts from a learned potential's guess (PET-MAD or PET-OMat) where that lies near the starting structure, and from the starting structure too where the guess goes far. A few collinear magnetic orders are tried wherever a moment survives, and the relaxation keeps the starting symmetry unless such an order lowers it. All this is at 0 K, for perfectly ordered crystals, without zero-point energy, spin–orbit coupling, a Hubbard U or long-range dispersion forces. VASP gives the energies, forces and stresses, and our own optimiser moves the atoms and the cell, with the stress corrected for the finite cutoff.", "caveats": ["Spin–orbit coupling, which is left out, may narrow or close this gap. In our tests on 202 insulators with thallium, pooled over methods from PBE and r²SCAN to hybrids and G₀W₀, it took 0.15 eV off the gap in the median, and up to 1.0."]}, "values": {"volume_Å3_per_atom": 23.39, "density_g_per_cm3": 10.05, "formation_energy_eV_per_atom": -0.618, "band_gap_eV": 0.82, "least_direct_gap_eV": 0.89, "magnetic_order": "none"}, "structure": {"cell": {"a": 3.537, "c": 38.846}, "sites": [["Tl", "6c", 0, 0, 0.1219], ["Tl", "6c", 0, 0, 0.2889], ["O", "6c", 0, 0, 0.4166]], "relaxed_in": "SCAN", "starting_structure": "a measured one from the Crystallography Open Database", "before_relaxation": {"space_group": "R-3m", "cell": {"a": 3.516, "c": 37.84}, "sites": [["Tl", "6c", 0, 0, 0.123], ["Tl", "6c", 0, 0, 0.29], ["O", "6c", 0, 0, 0.417]]}}, "measured": ["Measured at an unlisted temperature: a = 3.516 Å and c = 37.840 Å (Sabrowsky, Zeitschrift für anorganische und allgemeine Chemie 381, 266, 1971; COD 1528007). The relaxed volume is 3.9% larger. In the measured cell, the relaxed fractional coordinates put every atom within 0.05 Å of its measured place."], "notes_on_the_results": {"notes": ["Relaxed Tl₂O: space group R-3m, 6 atoms in the primitive cell, 23.39 Å³ per atom, 10.05 g/cm³", "Neighbours: Tl1 has 3 O at 2.53 Å [TlO₃ trigonal pyramid]. Tl2 has 3 O at 2.54 Å [TlO₃ trigonal pyramid]. O has 6 Tl (3 at 2.53 and 3 at 2.54 Å) [OTl₆ octahedron]. The shortest Tl–Tl distance is 3.54 Å.", "The strongest bonds, judged by their lengths, form layers, and the shortest contact between those is Tl–Tl at 4.01 Å.", "Formation energy: −0.618 eV per atom, from hcp Tl (space group P6_3/mmc) and O₂ molecules.", "Magnetism: no moments survive from a start with parallel spins.", "Band gap (SCAN): 0.82 eV, indirect, from a point near k = (0.06, 0.06, 0) to the zone-boundary point k = (0.5, 0, 0.5). The least direct gap is 0.89 eV, at Γ. Spin–orbit coupling, which is left out, may narrow or close this gap. In our tests on 202 insulators with thallium, pooled over methods from PBE and r²SCAN to hybrids and G₀W₀, it took 0.15 eV off the gap in the median, and up to 1.0. Here k is in the reciprocal axes of the conventional cell."]}, "run_times": {"this_calculation": ["VASP, SCAN single point (6 atoms, 49 k-points, spin-polarised, light settings): 71 s on 4 vCPUs (AMD EPYC).", "The learned potential PET-OMat, finite-difference Hessian to precondition DFT's relaxation, 2 runs (6 atoms): 10 to 12 s each on 4 vCPUs (AMD EPYC).", "VASP, SCAN relaxation (6 atoms, 100 k-points, 6 steps): 6.1 min on 4 vCPUs (AMD EPYC).", "VASP, SCAN relaxation (6 atoms, 169 k-points, 3 steps): 1.9 min on 16 vCPUs (Intel Xeon).", "VASP, SCAN single point with band energies, 2 runs (6 atoms, 169 k-points): 4.7 min (bands at 55 k-points) and 8.9 min (bands at 194 k-points) on 4 vCPUs (AMD EPYC).", "Together these used 1.9 vCPU-hours."]}}